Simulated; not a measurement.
{"formula": "ZnSnF4", "space_group": "P-1", "property": "electronic permittivity and Born charges", "method": {"name": "HSE06 perturbation theory, with the ions held, on the structure from r²SCAN", "program": "dft", "known_error": "In our tests of HSE06 on 19 crystals without moments, the electronic permittivity was typically 2% from the measured one, and at worst 35% too low."}, "notes": ["The indices and the reflectance, at normal incidence, hold well below the gap and above the vibrations, and the polarisability is by Clausius and Mossotti's relation. A single permittivity is a mean over directions, and the single index and the reflectance follow from the mean electronic permittivity. The principal indices are listed lowest first, and the birefringence is their spread.", "Tensors have x along a and y in the plane of a and b, and a Born tensor is that of the atom at its site's listed position, with a row for each direction of the field. An element's sites are numbered in the structure's order.", "The structure's stability wasn't tested in HSE06.", "The values leave out spin–orbit coupling.", "The remaining notes are on the crystal's structure and ground state.", "The gap of a halide in r²SCAN is typically 25 to 35% too narrow, by our tests."], "values": {"electronic_permittivity": 3.02, "refractive_index": 1.74, "principal_refractive_indices": [1.688, 1.74, 1.783], "birefringence": 0.095, "reflectance_below_the_gap": 0.073, "electronic_polarisability_Å3_per_formula_unit": 7.85, "electronic_permittivity_tensor": [[3.02, 0.01, 0.04], [0.01, 3.18, -0.02], [0.04, -0.02, 2.86]], "born_charges_e": [{"site": "Zn1", "mean": 2.48, "tensor": [[2.06, 0.14, -0.11], [0.09, 2.66, 0.23], [-0.24, 0.1, 2.73]]}, {"site": "Zn2", "mean": 2.42, "tensor": [[2.58, -0.26, 0.03], [-0.11, 2.0, -0.05], [0.22, -0.02, 2.67]]}, {"site": "Sn", "mean": 3.12, "tensor": [[3.37, -0.14, 0.29], [-0.1, 3.11, -0.1], [0.33, -0.05, 2.87]]}, {"site": "F1", "mean": -1.48, "tensor": [[-1.47, 0.62, -0.38], [0.76, -1.57, -0.19], [-0.41, -0.14, -1.39]]}, {"site": "F2", "mean": -1.44, "tensor": [[-1.94, -0.43, 0.45], [-0.65, -1.14, -0.07], [0.41, -0.13, -1.24]]}, {"site": "F3", "mean": -1.35, "tensor": [[-1.1, -0.17, -0.12], [-0.2, -1.44, 0.47], [-0.11, 0.39, -1.5]]}, {"site": "F4", "mean": -1.31, "tensor": [[-1.19, 0.17, -0.2], [0.19, -1.29, -0.19], [-0.21, -0.12, -1.44]]}]}, "structure": {"cell": {"a": 5.021, "b": 5.444, "c": 6.663, "alpha": 72.8, "beta": 70.86, "gamma": 89.57}, "sites": [["Zn", "1a", 0, 0, 0], ["Zn", "1e", 0.5, 0.5, 0], ["Sn", "2i", 0.2309, 0.7327, 0.5659], ["F", "2i", 0.0203, 0.9731, 0.3089], ["F", "2i", 0.1816, 0.4533, 0.3058], ["F", "2i", 0.236, 0.3486, 0.88], ["F", "2i", 0.3481, 0.829, 0.8787]], "relaxed_in": "r²SCAN", "starting_structure": "a calculated one from the Alexandria database"}, "ground_state": {"method": "r²SCAN", "program": "dft", "energy_above_hull_meV_per_atom": 19, "magnetic_order": "none"}, "run_times": {"this_property": ["HSE06 single point (12 atoms, 18 k-points): 13 s on 16 vCPUs (AMD EPYC).", "HSE06 DFPT permittivity and Born charges with their ground state (12 atoms, 18 k-points, further k-points of its own for the field's response): 50 s on 16 vCPUs (AMD EPYC).", "Together these used 17 vCPU-minutes."]}}